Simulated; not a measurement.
{"formula": "RaCuP2O7", "space_group": "P-1", "property": "orbital make-up of the electronic states", "method": {"name": "r²SCAN+U (U = 3 eV on Cu), with Löwdin's projections of the states", "program": "our DFT code", "known_error": "In our tests on eleven compounds of Cr to Ni, VASP's U, which acts on other orbitals than our DFT code's, gave the d states 1 to 9 points more of the valence edge, in one made the lowest empty state another band's, and moved the d states' centre up by up to 0.4 eV and the anion's p down by up to 0.6 in the five where those were compared, while another choice of orbitals often changes a share by 10 to 60% of itself."}, "notes": ["Our DFT code projects the states on free atoms' orbitals, made orthogonal by Löwdin's method, and our own script averages over energy, so counts and shares are approximate.", "A shell's centre is the mean energy of the middle 80% of its filled states, over all its element's atoms, and its marks are the means around their 10% and 90% points. Its count includes its share of the bonds, so a formally empty shell has one too.", "What a shell has below the lowest energy that is counted, as in the 2s bands of N, O and F, is left out, so its count can be short.", "Energies are from the valence-band top, and states are counted down to −12 eV. A shell may have gaps between its marks, so its centre is a mean and needn't be a level. Weight in a distant band can pull a mark far out, and the centre too.", "The U lowers the filled states of the shell that it acts on and raises the empty ones, so these figures depend on its size.", "The shares of the highest filled and the lowest empty state are means over any states that are degenerate with them. Those within 0.3 eV can differ, since a flatter band nearby can outweigh that state.", "The rest of the states lies in shells that aren't named, such as most elements' outer s, or in no orbital, as between the atoms. Most metals' empty p shells aren't projected on, so their neighbours' counts and shares take in part of that weight.", "The empty d shell of Ra is projected on for the shares, and not for the counts.", "The d shell of Ra is wide enough to take in part of the neighbours' states, so its weight in the filled states can be too high.", "The values leave out spin–orbit coupling.", "The remaining notes are on the crystal's structure and ground state.", "Nearly all the compounds of Ra from which the hull is built are copies of like elements' compounds, so a missing competing phase is likelier than usual.", "In our tests on ten oxides and oxychlorides of divalent Cu, the gap in r²SCAN with a U missed measured ones by 0.4 eV on average, and was from 1.0 too narrow to 0.4 too wide.", "r²SCAN+U can choose the wrong magnetic order, or give one to a crystal that really has none."], "caution": "The crystal's structure or ground state is in some doubt; see the notes after the results.", "values": {"filled_shells": {"Cu 3d": {"electrons_per_atom": 9.2, "centre_eV": -3.07, "lower_mark_eV": -5.3, "upper_mark_eV": -1.2}, "P 3p": {"electrons_per_atom": 1.1, "centre_eV": -5.22, "lower_mark_eV": -8.7, "upper_mark_eV": -2.1}, "O 2p": {"electrons_per_atom": 5.1, "centre_eV": -2.87, "lower_mark_eV": -6.8, "upper_mark_eV": -0.6}}, "shares_within_0.3_eV_of_the_valence_band_top_percent": {"O 2p": 89, "Cu 3d": 8, "Ra 6d": 1, "the rest": 2}, "shares_within_0.3_eV_of_the_conduction_band_bottom_percent": {"Cu 3d": 71, "O 2p": 22, "P 3p": 1, "the rest": 6}, "shares_of_the_highest_filled_state_percent": {"O 2p": 90, "Cu 3d": 8, "the rest": 1}, "shares_of_the_lowest_empty_state_percent": {"Cu 3d": 72, "O 2p": 21, "P 3p": 1, "the rest": 6}}, "structure": {"cell": {"a": 5.247, "b": 7.544, "c": 7.763, "alpha": 102.78, "beta": 90.96, "gamma": 95.61}, "sites": [["Ra", "2i", 0.1998, 0.2757, 0.4267], ["Cu", "2i", 0.1821, 0.139, 0.9027], ["P", "2i", 0.2902, 0.696, 0.9033], ["P", "2i", 0.3051, 0.7648, 0.2751], ["O", "2i", 0.081, 0.8838, 0.2888], ["O", "2i", 0.0926, 0.8376, 0.919], ["O", "2i", 0.2265, 0.5381, 0.7505], ["O", "2i", 0.2709, 0.624, 0.0851], ["O", "2i", 0.2929, 0.6545, 0.4152], ["O", "2i", 0.4363, 0.1205, 0.718], ["O", "2i", 0.4364, 0.2122, 0.0963]], "relaxed_in": "r²SCAN+U (U = 3 eV on Cu)", "starting_structure": "a guess, made by putting other elements into another crystal's structure, with its cell estimated from like compounds, by learned potentials and a fit to DFT's volumes"}, "ground_state": {"method": "r²SCAN+U", "program": "our DFT code", "energy_above_hull_meV_per_atom": 0, "magnetic_order": "antiferromagnetic"}, "notes_on_the_results": {"notes": ["The remaining notes are on the crystal's structure and ground state.", "The electrons with a U may settle in several states, and this is the lowest that a search found in this cell."]}, "run_times": {"this_property": ["Our DFT code, r²SCAN+U single point with density of states, 2 runs (44 atoms, 36 k-points, 392-point k-mesh for the density of states, spin-polarised): 9.2 to 12 min each on 16 vCPUs (Intel Xeon).", "Of these, the runs added for the analysis of the shells (methods run: r²SCAN+U) used 2.4 vCPU-hours.", "Of these, the runs added for the analysis of the band edges (methods run: r²SCAN+U) used 3.1 vCPU-hours.", "A calculation may also rest on runs that weren't added for it."]}}